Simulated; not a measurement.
{"formula": "Y6Ge2AsS3", "space_group": "C2/m", "property": "optical response and colour of a metal", "method": {"name": "r²SCAN", "program": "dft", "known_error": "In our tests on 21 metals, its reflectance near 633 nm missed the measured one by 4 percentage points in the median, but by 19 to 28 in copper, TiN and AuAl₂, and in an earlier test by 38 in VN."}, "notes": ["The spectrum is that of independent particles, without local fields or spin–orbit coupling. The free electrons' damping isn't calculated, but taken as 0.1 eV. The transitions between bands are smeared by 0.1 eV, and their lifetimes, which would smooth peaks and dips, are left out.", "A reflectance is a flat surface's at normal incidence, and the colour is that of its mirror reflection in daylight. They and ε are means over polarisations. The film is free-standing and has that mean ε, and the sunlight is AM1.5G. The sphere is far smaller than the wavelength, and a value for a range is a mean over photon energy.", "The lowest plasmon is taken as the first energy at which ε₁ rises through zero with an ε₂ under 2, or under 5 if that zero is sharp. The strongest peak of energy loss can lie far higher. Over 8 eV ε₁ often grazes zero, so the plasmon can be many eV wide, and another zero could have counted. Its energy hasn't been tested against measurement."], "structure": {"cell": {"a": 17.618, "b": 4.053, "c": 8.08, "beta": 102.98}, "sites": [["Y", "4i", 0.1668, 0, 0.0876], ["Y", "4i", 0.1675, 0, 0.5811], ["Y", "4i", 0.4978, 0, 0.7498], ["Ge", "4i", 0.3337, 0, 0.6675], ["As", "2a", 0, 0, 0], ["S", "2c", 0, 0, 0.5], ["S", "4i", 0.3347, 0, 0.1659]], "relaxed_in": "r²SCAN", "starting_structure": "a calculated one from the Alexandria database"}, "values": {"unscreened_plasma_energy_of_free_electrons_eV": 3.31, "least_unscreened_plasma_energy_over_polarisations_eV": 3.21, "polarisation_of_plasmon_and_onset": "none, as they are those of the mean ε", "lowest_plasmon_eV": 16.41, "interband_onset_eV": null, "reflectance_percent": {"450 nm": 32, "550 nm": 32, "633 nm": 35, "650 nm": 35}, "permittivity_at_633_nm": {"ε1": 5.3, "ε2": 9.0}, "interband_ε2": {"0.5 eV": 1.3, "0.75 eV": 2.5, "1 eV": 5.5, "1.25 eV": 8.1, "1.5 eV": 9.5, "2 eV": 8.7, "3 eV": 7.8, "5 eV": 7.2}, "colour_CIELAB": {"L*": 64, "a*": 2, "b*": 1, "C*": 2}, "sunlight_absorbed_by_an_opaque_piece_percent": 63, "daylight_through_a_10_nm_film_percent": 46, "width_of_hyperbolic_range_eV": 0.0, "absorption_of_a_small_sphere_in_water_um2_per_um3": {"400 to 700 nm": 15, "700 to 1350 nm": 7.0}, "mean_interband_ε2_from_800_to_2500_nm": 5.6}, "ground_state": {"method": "r²SCAN", "program": "dft", "energy_above_hull_meV_per_atom": 16, "magnetic_order": "none"}, "notes_on_the_results": {"notes": ["The free electrons' plasma energy is 3.31 eV (3.4 along b, 3.3 at 30° from c and 3.2 at 17° from a). The mean ε₁ first rises through zero at 0.83 eV, but with an ε₂ of 5.1 that is too damped to count as a plasmon. The lowest zero that is sharp, or has little loss, is the plasmon at 16.41 eV.", "Up to 8 eV, the mean ε₂ of the transitions between bands has a local peak of 9.5 at 1.6 eV. It is already over 1 at 0.3 eV, the lowest energy that is looked at, so no onset is given. A clear window, in which it stays under 1 just above the plasmon, is looked for only where the plasmon lies under 5 eV.", "At 633 nm, depending on the polarisation, the reflectance runs from 33 to 36%, a contrast of 3 points.", "Between 0.5 and 5 eV, a small sphere of it in water absorbs with its most prominent peak at 0.79 eV, where its cross-section for each volume is 17 μm² per μm³ and ε is −3.9 + 3.1i for the polarisation that absorbs most. By 5 eV that cross-section has risen further, to 41. The sphere's plasmon needs ε₁ near −3.5 and a small ε₂.", "From 6.53 eV to 7.39 eV, ε₁ is negative for one polarisation and positive for another, and that is the widest of several such stretches. But to count as hyperbolic it has to be larger in size than ε₂ in both, and no such range is 0.05 eV wide. Within that stretch it comes nearest at 7.09 eV, where ε is −1.2 + 6.7i along b and 1.3 + 7.1i at 36° from c."]}, "run_times": {"this_property": ["r²SCAN single point with independent-particle optics (12 atoms, 240 k-points, 120-point k-mesh for the optics, 174 bands, k·p interpolation between the k-points): 57 s on 16 vCPUs (AMD EPYC)."]}}